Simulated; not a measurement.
{"material": "amorphous Al₀.₆Mg₀.₄O₁.₁₁N₀.₁₂ on GaN", "family": "amorphous insulators on GaN and silicon carbide", "design": {"channel": "GaN", "host": "Al", "guest": "Mg", "share": 0.4, "nitrogen": 0.1}, "what": "one periodic stack of amorphous Al₀.₆Mg₀.₄O₁.₁₁N₀.₁₂ and GaN(0001), with two interfaces", "formula": "Al36Ga120Mg24H18N128O75", "method": "Quenched from the melt with the learned potential PET-MAD, and partly relaxed in r²SCAN with the channel's inner planes held. The barriers use this stack's line-up, HSE06 edges for the channel, and dielectric-dependent PBE0 edges for the vibrating glass. The channel is two mirrored halves, whose backs are capped with hydrogen and face each other across a gap.", "check_against_measurements": {"summary": "Barriers for holes were compared with 18 photoemission values from three groups, mostly of simple oxides on GaN. A change of insulator within one group's values was 0.63 eV off, against 1.03 eV for predicting no change, but among the metal oxides alone it was hardly better than predicting no change. Barriers for electrons failed the same check (1.6 eV off, no better than no change), and oxynitrides, the interface's own dipole and the other properties are unchecked.", "properties": {"barrier for holes": {"bar": "missed, with an error in a change of 0.63 eV, where 0.5 was allowed and predicting no change gives 1.03", "least_change_taken_as_resolved": "0.65 eV"}}, "failed": {"barrier for electrons": "an error in a change of 1.63 eV, against a bar of 0.50 and 1.60 for predicting no change"}}, "known_limit": "Against 12 measured cases on GaN and SiC, ten of this method's conduction edges were within about 0.8 eV, as often high as low. MgO's was about 3 eV too low, and that of an oxide of Al and Ti 1.5 eV too high. So a change in the barrier for electrons between insulators was no better than predicting none.", "caveats": ["By our own rule, a cell is partly crystallised if its cations' strongest Bragg peak is over half a perfect crystal's. Glassy ones have 0.15 to 0.4 of it, and some lie between.", "The hybrid's gaps of these glasses can miss those of real films by about 2 eV either way. Silica's is 9.9 eV against a measured 8.9 (Afanas'ev and Stesmans, 2000), and MgO's barriers on GaN are 2.3 eV for holes and 0.1 for electrons, against a measured 1.2 and 2.8 (Supardan and colleagues, 2019)."], "against_photoemission": "This very pair wasn't compared. In the check's Al₂O₃ on GaN, the insulator's conduction edge over the channel's valence edge is 0.13 eV above the median of 3 series of measurements (whose values span 0.8 eV), and the barrier for holes is within 0.1 eV of the median of 2 series of measurements (whose values span 0.8 eV). In the check's Al₀.₆₄Ti₀.₃₆O₁.₆₈ on GaN, the insulator's conduction edge over the channel's valence edge is 1.55 eV above one group's measured value, and the barrier for holes is 0.66 eV above one group's measured value. Nitrogen moves the valence edge, and this design may miss by another amount.", "quench_ps": 13.8, "partly_crystallised": false, "strongest_bragg_peak_of_the_cations": 0.424, "barriers_ev": {"electrons": 1.329, "holes": 1.423}, "r2scan_gap_at_one_k_point_ev": 1.93, "largest_force_left_ev_angstrom": 0.101, "structure_from_learned_potential": {"lattice_angstrom": [[9.567, 5.524, 0.0], [-9.567, 5.524, 0.0], [0.0, 0.0, 46.06]], "sites_fractional": [["Ga", 0.0001, 0.4994, 0.6067], ["Ga", 0.1736, 0.8385, 0.6101], ["Ga", 0.0023, 0.0015, 0.6112], ["Ga", 0.1718, 0.3366, 0.6079], ["Ga", 0.3348, 0.6664, 0.6096], ["Ga", 0.3378, 0.1727, 0.61], ["Ga", 0.5003, 0.5002, 0.6077], ["Ga", 0.6725, 0.8367, 0.609], ["Ga", 0.5058, 0.0063, 0.6104], ["Ga", 0.669, 0.3343, 0.6067], ["Ga", 0.8393, 0.669, 0.6088], ["Ga", 0.8338, 0.1643, 0.6086], ["N", 0.1687, 0.6689, 0.5957], ["N", 0.3385, 0.0056, 0.5962], ["N", 0.1687, 0.1675, 0.596], ["N", 0.3357, 0.5026, 0.5943], ["N", 0.5018, 0.8353, 0.5965], ["N", 0.5024, 0.3348, 0.5944], ["N", 0.67, 0.6679, 0.5957], ["N", 0.8384, 0.0001, 0.5947], ["N", 0.6686, 0.1677, 0.594], ["N", 0.8357, 0.5021, 0.5941], ["N", 0.0055, 0.8373, 0.596], ["N", 0.0033, 0.3335, 0.5947], ["Ga", 0.1674, 0.6675, 0.5529], ["Ga", 0.3344, 0.001, 0.5534], ["Ga", 0.1666, 0.1661, 0.5532], ["Ga", 0.3335, 0.5005, 0.5523], ["Ga", 0.5003, 0.8339, 0.5535], ["Ga", 0.4998, 0.333, 0.5523], ["Ga", 0.6673, 0.6671, 0.5529], ["Ga", 0.8344, 1.0, 0.5527], ["Ga", 0.6666, 0.1661, 0.5523], ["Ga", 0.8335, 0.5005, 0.552], ["Ga", 0.0011, 0.8345, 0.5533], ["Ga", 0.0002, 0.3328, 0.5524], ["N", 0.0, 0.5, 0.5389], ["N", 0.1667, 0.8333, 0.5389], ["N", 0.0, 0.0, 0.5389], ["N", 0.1667, 0.3333, 0.5389], ["N", 0.3333, 0.6667, 0.5389], ["N", 0.3333, 0.1667, 0.5389], ["N", 0.5, 0.5, 0.5389], ["N", 0.6667, 0.8333, 0.5389], ["N", 0.5, 0.0, 0.5389], ["N", 0.6667, 0.3333, 0.5389], ["N", 0.8333, 0.6667, 0.5389], ["N", 0.8333, 0.1667, 0.5389], ["Ga", 0.0, 0.5, 0.4964], ["Ga", 0.1667, 0.8333, 0.4964], ["Ga", 0.0, 0.0, 0.4964], ["Ga", 0.1667, 0.3333, 0.4964], ["Ga", 0.3333, 0.6667, 0.4964], ["Ga", 0.3333, 0.1667, 0.4964], ["Ga", 0.5, 0.5, 0.4964], ["Ga", 0.6667, 0.8333, 0.4964], ["Ga", 0.5, 0.0, 0.4964], ["Ga", 0.6667, 0.3333, 0.4964], ["Ga", 0.8333, 0.6667, 0.4964], ["Ga", 0.8333, 0.1667, 0.4964], ["N", 0.1667, 0.6667, 0.4825], ["N", 0.3333, 1.0, 0.4825], ["N", 0.1667, 0.1667, 0.4825], ["N", 0.3333, 0.5, 0.4825], ["N", 0.5, 0.8333, 0.4825], ["N", 0.5, 0.3333, 0.4825], ["N", 0.6667, 0.6667, 0.4825], ["N", 0.8333, 1.0, 0.4825], ["N", 0.6667, 0.1667, 0.4825], ["N", 0.8333, 0.5, 0.4825], ["N", 0.0, 0.8333, 0.4825], ["N", 1.0, 0.3333, 0.4825], ["Ga", 0.1667, 0.6667, 0.44], ["Ga", 0.3333, 1.0, 0.44], ["Ga", 0.1667, 0.1667, 0.44], ["Ga", 0.3333, 0.5, 0.44], ["Ga", 0.5, 0.8333, 0.44], ["Ga", 0.5, 0.3333, 0.44], ["Ga", 0.6667, 0.6667, 0.44], ["Ga", 0.8333, 1.0, 0.44], ["Ga", 0.6667, 0.1667, 0.44], ["Ga", 0.8333, 0.5, 0.44], ["Ga", 0.0, 0.8333, 0.44], ["Ga", 1.0, 0.3333, 0.44], ["N", 0.0, 0.5, 0.4261], ["N", 0.1667, 0.8333, 0.4261], ["N", 0.0, 0.0, 0.4261], ["N", 0.1667, 0.3333, 0.4261], ["N", 0.3333, 0.6667, 0.4261], ["N", 0.3333, 0.1667, 0.4261], ["N", 0.5, 0.5, 0.4261], ["N", 0.6667, 0.8333, 0.4261], ["N", 0.5, 0.0, 0.4261], ["N", 0.6667, 0.3333, 0.4261], ["N", 0.8333, 0.6667, 0.4261], ["N", 0.8333, 0.1667, 0.4261], ["Ga", 0.0, 0.5, 0.3836], ["Ga", 0.1667, 0.8333, 0.3836], ["Ga", 0.0, 0.0, 0.3836], ["Ga", 0.1667, 0.3333, 0.3836], ["Ga", 0.3333, 0.6667, 0.3836], ["Ga", 0.3333, 0.1667, 0.3836], ["Ga", 0.5, 0.5, 0.3836], ["Ga", 0.6667, 0.8333, 0.3836], ["Ga", 0.5, 0.0, 0.3836], ["Ga", 0.6667, 0.3333, 0.3836], ["Ga", 0.8333, 0.6667, 0.3836], ["Ga", 0.8333, 0.1667, 0.3836], ["N", 0.1667, 0.6667, 0.3697], ["N", 0.3333, 1.0, 0.3697], ["N", 0.1667, 0.1667, 0.3697], ["N", 0.3333, 0.5, 0.3697], ["N", 0.5, 0.8333, 0.3697], ["N", 0.5, 0.3333, 0.3697], ["N", 0.6667, 0.6667, 0.3697], ["N", 0.8333, 1.0, 0.3697], ["N", 0.6667, 0.1667, 0.3697], ["N", 0.8333, 0.5, 0.3697], ["N", 0.0, 0.8333, 0.3697], ["N", 1.0, 0.3333, 0.3697], ["H", 0.3333, 1.0, 0.3476], ["H", 0.1667, 0.1667, 0.3476], ["H", 0.3333, 0.5, 0.3476], ["H", 0.5, 0.8333, 0.3476], ["H", 0.6667, 0.6667, 0.3476], ["H", 0.6667, 0.1667, 0.3476], ["H", 0.8333, 0.5, 0.3476], ["H", 0.0, 0.8333, 0.3476], ["H", 1.0, 0.3333, 0.3476], ["Ga", 0.0042, 0.5048, 0.0019], ["Ga", 0.1743, 0.8377, 0.0009], ["Ga", 0.9934, 0.9974, 0.9986], ["Ga", 0.1675, 0.3353, 0.0015], ["Ga", 0.3364, 0.6667, 0.0014], ["Ga", 0.3275, 0.1654, 0.0005], ["Ga", 0.5062, 0.5054, 0.0012], ["Ga", 0.667, 0.8344, 0.9988], ["Ga", 0.5048, 0.0056, 0.0012], ["Ga", 0.6738, 0.3388, 0.0014], ["Ga", 0.833, 0.6679, 0.9981], ["Ga", 0.8349, 0.1681, 0.0016], ["N", 0.1715, 0.6704, 0.0147], ["N", 0.338, 0.0036, 0.0148], ["N", 0.1609, 0.1645, 0.0139], ["N", 0.3367, 0.5009, 0.0148], ["N", 0.5007, 0.8364, 0.0132], ["N", 0.5007, 0.333, 0.0125], ["N", 0.6699, 0.6711, 0.0146], ["N", 0.8322, 0.0003, 0.0144], ["N", 0.669, 0.1694, 0.0148], ["N", 0.8376, 0.5042, 0.0151], ["N", 0.0039, 0.8354, 0.0121], ["N", 0.001, 0.3364, 0.0144], ["Ga", 0.1674, 0.6673, 0.0569], ["Ga", 0.3341, 0.0004, 0.0568], ["Ga", 0.1652, 0.1657, 0.0563], ["Ga", 0.3339, 0.5, 0.0569], ["Ga", 0.5008, 0.8338, 0.0562], ["Ga", 0.5001, 0.3332, 0.056], ["Ga", 0.6677, 0.6677, 0.0563], ["Ga", 0.8332, 0.9994, 0.0564], ["Ga", 0.6671, 0.167, 0.057], ["Ga", 0.834, 0.5012, 0.0568], ["Ga", 1.0, 0.8334, 0.0555], ["Ga", 0.0001, 0.3337, 0.0568], ["N", 0.0, 0.5, 0.0703], ["N", 0.1667, 0.8333, 0.0703], ["N", 0.0, 0.0, 0.0703], ["N", 0.1667, 0.3333, 0.0703], ["N", 0.3333, 0.6667, 0.0703], ["N", 0.3333, 0.1667, 0.0703], ["N", 0.5, 0.5, 0.0703], ["N", 0.6667, 0.8333, 0.0703], ["N", 0.5, 0.0, 0.0703], ["N", 0.6667, 0.3333, 0.0703], ["N", 0.8333, 0.6667, 0.0703], ["N", 0.8333, 0.1667, 0.0703], ["Ga", 0.0, 0.5, 0.1128], ["Ga", 0.1667, 0.8333, 0.1128], ["Ga", 0.0, 0.0, 0.1128], ["Ga", 0.1667, 0.3333, 0.1128], ["Ga", 0.3333, 0.6667, 0.1128], ["Ga", 0.3333, 0.1667, 0.1128], ["Ga", 0.5, 0.5, 0.1128], ["Ga", 0.6667, 0.8333, 0.1128], ["Ga", 0.5, 0.0, 0.1128], ["Ga", 0.6667, 0.3333, 0.1128], ["Ga", 0.8333, 0.6667, 0.1128], ["Ga", 0.8333, 0.1667, 0.1128], ["N", 0.1667, 0.6667, 0.1267], ["N", 0.3333, 1.0, 0.1267], ["N", 0.1667, 0.1667, 0.1267], ["N", 0.3333, 0.5, 0.1267], ["N", 0.5, 0.8333, 0.1267], ["N", 0.5, 0.3333, 0.1267], ["N", 0.6667, 0.6667, 0.1267], ["N", 0.8333, 1.0, 0.1267], ["N", 0.6667, 0.1667, 0.1267], ["N", 0.8333, 0.5, 0.1267], ["N", 0.0, 0.8333, 0.1267], ["N", 1.0, 0.3333, 0.1267], ["Ga", 0.1667, 0.6667, 0.1692], ["Ga", 0.3333, 1.0, 0.1692], ["Ga", 0.1667, 0.1667, 0.1692], ["Ga", 0.3333, 0.5, 0.1692], ["Ga", 0.5, 0.8333, 0.1692], ["Ga", 0.5, 0.3333, 0.1692], ["Ga", 0.6667, 0.6667, 0.1692], ["Ga", 0.8333, 1.0, 0.1692], ["Ga", 0.6667, 0.1667, 0.1692], ["Ga", 0.8333, 0.5, 0.1692], ["Ga", 0.0, 0.8333, 0.1692], ["Ga", 1.0, 0.3333, 0.1692], ["N", 0.0, 0.5, 0.1831], ["N", 0.1667, 0.8333, 0.1831], ["N", 0.0, 0.0, 0.1831], ["N", 0.1667, 0.3333, 0.1831], ["N", 0.3333, 0.6667, 0.1831], ["N", 0.3333, 0.1667, 0.1831], ["N", 0.5, 0.5, 0.1831], ["N", 0.6667, 0.8333, 0.1831], ["N", 0.5, 0.0, 0.1831], ["N", 0.6667, 0.3333, 0.1831], ["N", 0.8333, 0.6667, 0.1831], ["N", 0.8333, 0.1667, 0.1831], ["Ga", 0.0, 0.5, 0.2255], ["Ga", 0.1667, 0.8333, 0.2255], ["Ga", 0.0, 0.0, 0.2255], ["Ga", 0.1667, 0.3333, 0.2255], ["Ga", 0.3333, 0.6667, 0.2255], ["Ga", 0.3333, 0.1667, 0.2255], ["Ga", 0.5, 0.5, 0.2255], ["Ga", 0.6667, 0.8333, 0.2255], ["Ga", 0.5, 0.0, 0.2255], ["Ga", 0.6667, 0.3333, 0.2255], ["Ga", 0.8333, 0.6667, 0.2255], ["Ga", 0.8333, 0.1667, 0.2255], ["N", 0.1667, 0.6667, 0.2394], ["N", 0.3333, 1.0, 0.2394], ["N", 0.1667, 0.1667, 0.2394], ["N", 0.3333, 0.5, 0.2394], ["N", 0.5, 0.8333, 0.2394], ["N", 0.5, 0.3333, 0.2394], ["N", 0.6667, 0.6667, 0.2394], ["N", 0.8333, 1.0, 0.2394], ["N", 0.6667, 0.1667, 0.2394], ["N", 0.8333, 0.5, 0.2394], ["N", 0.0, 0.8333, 0.2394], ["N", 1.0, 0.3333, 0.2394], ["H", 0.3333, 1.0, 0.2616], ["H", 0.1667, 0.1667, 0.2616], ["H", 0.3333, 0.5, 0.2616], ["H", 0.5, 0.8333, 0.2616], ["H", 0.6667, 0.6667, 0.2616], ["H", 0.6667, 0.1667, 0.2616], ["H", 0.8333, 0.5, 0.2616], ["H", 0.0, 0.8333, 0.2616], ["H", 1.0, 0.3333, 0.2616], ["Al", 0.3287, 0.4902, 0.9476], ["O", 0.8775, 0.7292, 0.7594], ["O", 0.4901, 0.4869, 0.6477], ["Mg", 0.1742, 0.0005, 0.672], ["O", 0.684, 0.8484, 0.6494], ["O", 0.3479, 0.4743, 0.9116], ["O", 0.7031, 0.2146, 0.9078], ["Mg", 0.509, 0.1848, 0.6729], ["Al", 0.8699, 0.5427, 0.8451], ["Mg", 0.9961, 0.1907, 0.942], ["O", 0.9372, 0.0135, 0.7857], ["Mg", 0.6286, 0.9365, 0.7267], ["O", 0.1633, 0.0387, 0.7504], ["Al", 0.0507, 0.5261, 0.893], ["O", 0.6962, 0.3442, 0.7681], ["O", 0.8287, 0.169, 0.9613], ["O", 0.9584, 0.9908, 0.958], ["Al", 0.2908, 0.6255, 0.818], ["Al", 0.2862, 0.3268, 0.8316], ["Al", 0.9783, 0.732, 0.7294], ["Mg", 0.7247, 0.5418, 0.7796], ["O", 0.2101, 0.4382, 0.828], ["O", 0.1139, 0.1695, 0.9143], ["O", 0.9154, 0.552, 0.7203], ["Al", 0.2082, 0.3347, 0.8959], ["Al", 0.5522, 0.612, 0.8203], ["O", 0.9553, 0.9688, 0.8452], ["O", 0.1959, 0.303, 0.7632], ["O", 0.5214, 0.0206, 0.6511], ["O", 0.7462, 0.7381, 0.914], ["N", 0.549, 0.5321, 0.7525], ["Al", 0.0513, 0.504, 0.718], ["Al", 0.7973, 0.2564, 0.7743], ["Al", 0.5519, 0.3103, 0.8365], ["Mg", 0.023, 0.6853, 0.6695], ["Mg", 0.2688, 0.7111, 0.7581], ["O", 0.1563, 0.6368, 0.6907], ["N", 0.6484, 0.0843, 0.7638], ["O", 0.1863, 0.3497, 0.6495], ["Mg", 0.0973, 0.4116, 0.7777], ["O", 0.3715, 0.9588, 0.7813], ["O", 0.8478, 0.6629, 0.649], ["N", 0.4468, 0.6595, 0.798], ["Al", 0.3118, 0.1371, 0.8794], ["Mg", 0.6682, 0.5098, 0.6645], ["O", 0.1124, 0.8833, 0.8037], ["Al", 0.6717, 0.9941, 0.6668], ["Mg", 0.2133, 0.3771, 0.722], ["Al", 0.825, 0.3193, 0.6607], ["O", 0.0733, 0.3806, 0.8934], ["O", 0.131, 0.773, 0.7512], ["Mg", 0.7924, 0.7816, 0.848], ["O", 0.8611, 0.5513, 0.8082], ["Al", 0.6499, 0.3348, 0.8916], ["Mg", 0.0299, 0.6832, 0.7914], ["Al", 0.6448, 0.5824, 0.9376], ["Al", 0.3376, 0.3459, 0.6685], ["O", 0.0164, 0.5312, 0.856], ["Al", 0.3543, 0.0165, 0.9466], ["N", 0.8043, 0.6311, 0.959], ["N", 0.2277, 0.2347, 0.8658], ["O", 0.6426, 0.4517, 0.9152], ["O", 0.0036, 0.824, 0.6971], ["N", 0.4776, 0.4158, 0.8201], ["O", 0.4252, 0.2088, 0.7535], ["Mg", 0.3469, 0.8455, 0.6752], ["Al", 0.8796, 0.6949, 0.9035], ["Mg", 0.3745, 0.9674, 0.8257], ["O", 0.8737, 0.1637, 0.8592], ["O", 0.4931, 0.5183, 0.9609], ["O", 0.2837, 0.1102, 0.9626], ["O", 0.1848, 0.5265, 0.7419], ["N", 0.8237, 0.1609, 0.649], ["Al", 0.519, 0.6744, 0.762], ["O", 0.1858, 0.6831, 0.9084], ["Al", 0.5447, 0.5181, 0.7135], ["O", 0.3437, 0.0393, 0.6988], ["O", 0.645, 0.9471, 0.8172], ["Mg", 0.5078, 0.6804, 0.6718], ["Al", 0.542, 0.845, 0.8479], ["O", 0.8286, 0.0317, 0.9104], ["Al", 0.3072, 0.1374, 0.7238], ["O", 0.5208, 0.0553, 0.9591], ["O", 0.4624, 0.7967, 0.7502], ["O", 0.7187, 0.3874, 0.8554], ["Al", 0.1167, 0.002, 0.8306], ["Al", 0.8239, 0.8336, 0.7781], ["Al", 0.794, 0.8935, 0.9356], ["O", 0.5809, 0.9651, 0.8751], ["O", 0.6869, 0.8428, 0.7614], ["O", 0.7988, 0.0498, 0.7019], ["O", 0.6838, 0.3438, 0.6474], ["O", 0.1875, 0.8465, 0.6502], ["O", 0.92, 0.2779, 0.8025], ["Al", 0.1862, 0.6751, 0.9464], ["Al", 0.5808, 0.9113, 0.7811], ["O", 0.3826, 0.4888, 0.6967], ["Mg", 0.9907, 0.0916, 0.8792], ["O", 0.6584, 0.8319, 0.9599], ["O", 0.3198, 0.6437, 0.6499], ["O", 0.2002, 0.163, 0.8092], ["O", 0.2397, 0.9864, 0.8548], ["Al", 0.1096, 0.1292, 0.7749], ["O", 0.9056, 0.535, 0.9098], ["Mg", 0.8517, 0.0786, 0.8192], ["Mg", 0.0078, 0.3553, 0.8437], ["O", 0.5287, 0.8622, 0.6901], ["O", 0.9887, 0.4804, 0.6482], ["O", 0.5704, 0.3811, 0.6991], ["O", 0.5128, 0.1693, 0.8137], ["O", 0.0082, 0.0068, 0.6522], ["O", 0.1608, 0.6138, 0.7946], ["O", 0.0362, 0.8492, 0.9091], ["O", 0.2386, 0.2201, 0.7005], ["Al", 0.1544, 0.5003, 0.6664], ["O", 0.92, 0.3215, 0.7455], ["O", 0.6662, 0.6609, 0.6923], ["O", 0.31, 0.6348, 0.9608], ["Mg", 0.4077, 0.3598, 0.7742], ["O", 0.4881, 0.2372, 0.8723], ["O", 0.7485, 0.2693, 0.6964], ["O", 0.7234, 0.3408, 0.962], ["O", 0.7319, 0.7087, 0.8067], ["Al", 0.8501, 0.5055, 0.9469], ["Mg", 0.1199, 0.0174, 0.9338], ["Al", 0.6912, 0.1824, 0.9462], ["O", 0.3447, 0.1956, 0.6506], ["O", 0.172, 0.3456, 0.9618], ["Al", 0.2089, 0.9322, 0.7707], ["Al", 0.7407, 0.0932, 0.8864], ["Mg", 0.7182, 0.3826, 0.7249], ["Mg", 0.1947, 0.8503, 0.8896], ["Mg", 0.8407, 0.818, 0.6727], ["O", 0.5902, 0.7152, 0.8524], ["O", 0.3606, 0.7844, 0.8394], ["O", 0.0201, 0.5454, 0.9614], ["O", 0.3106, 0.0349, 0.9106], ["Al", 0.5241, 0.1488, 0.7745], ["N", 0.0406, 0.3543, 0.6948], ["Al", 0.8709, 0.2269, 0.7122], ["O", 0.2327, 0.8431, 0.9604], ["O", 0.8654, 0.6746, 0.8653], ["Mg", 0.0052, 0.1782, 0.6672]]}, "structure_after_r2scan": {"lattice_angstrom": [[9.567, 5.524, 0.0], [-9.567, 5.524, 0.0], [0.0, 0.0, 46.06]], "sites_fractional": [["Ga", 0.9975, 0.4968, 0.6067], ["Ga", 0.1706, 0.8357, 0.6101], ["Ga", 0.9996, 0.9988, 0.611], ["Ga", 0.1693, 0.3342, 0.6079], ["Ga", 0.3317, 0.6634, 0.6097], ["Ga", 0.3355, 0.1701, 0.6099], ["Ga", 0.4976, 0.4975, 0.6078], ["Ga", 0.6696, 0.8341, 0.6092], ["Ga", 0.5031, 0.0042, 0.6105], ["Ga", 0.667, 0.3323, 0.6067], ["Ga", 0.8364, 0.6664, 0.6088], ["Ga", 0.8307, 0.1613, 0.6087], ["N", 0.1663, 0.6665, 0.5956], ["N", 0.3359, 0.0031, 0.5962], ["N", 0.1665, 0.1654, 0.5959], ["N", 0.3334, 0.5002, 0.5942], ["N", 0.4992, 0.8331, 0.5966], ["N", 0.5004, 0.3327, 0.5944], ["N", 0.6673, 0.6657, 0.5957], ["N", 0.8357, 0.9974, 0.5947], ["N", 0.6662, 0.1658, 0.5939], ["N", 0.8336, 0.5001, 0.594], ["N", 0.0029, 0.8348, 0.5959], ["N", 0.001, 0.3311, 0.5947], ["Ga", 0.1671, 0.6673, 0.553], ["Ga", 0.3342, 0.0008, 0.5535], ["Ga", 0.1663, 0.1659, 0.5533], ["Ga", 0.3333, 0.5003, 0.5524], ["Ga", 0.5, 0.8337, 0.5536], ["Ga", 0.4997, 0.3328, 0.5524], ["Ga", 0.667, 0.6669, 0.5531], ["Ga", 0.8342, 0.9997, 0.5529], ["Ga", 0.6663, 0.166, 0.5524], ["Ga", 0.8333, 0.5004, 0.5521], ["Ga", 0.0007, 0.8342, 0.5534], ["Ga", 1.0, 0.3325, 0.5526], ["N", 0.0, 0.5, 0.5389], ["N", 0.1667, 0.8333, 0.5389], ["N", 0.0, 0.0, 0.5389], ["N", 0.1667, 0.3333, 0.5389], ["N", 0.3333, 0.6667, 0.5389], ["N", 0.3333, 0.1667, 0.5389], ["N", 0.5, 0.5, 0.5389], ["N", 0.6667, 0.8333, 0.5389], ["N", 0.5, 0.0, 0.5389], ["N", 0.6667, 0.3333, 0.5389], ["N", 0.8333, 0.6667, 0.5389], ["N", 0.8333, 0.1667, 0.5389], ["Ga", 0.0, 0.5, 0.4964], ["Ga", 0.1667, 0.8333, 0.4964], ["Ga", 0.0, 0.0, 0.4964], ["Ga", 0.1667, 0.3333, 0.4964], ["Ga", 0.3333, 0.6667, 0.4964], ["Ga", 0.3333, 0.1667, 0.4964], ["Ga", 0.5, 0.5, 0.4964], ["Ga", 0.6667, 0.8333, 0.4964], ["Ga", 0.5, 0.0, 0.4964], ["Ga", 0.6667, 0.3333, 0.4964], ["Ga", 0.8333, 0.6667, 0.4964], ["Ga", 0.8333, 0.1667, 0.4964], ["N", 0.1667, 0.6667, 0.4825], ["N", 0.3333, 1.0, 0.4825], ["N", 0.1667, 0.1667, 0.4825], ["N", 0.3333, 0.5, 0.4825], ["N", 0.5, 0.8333, 0.4825], ["N", 0.5, 0.3333, 0.4825], ["N", 0.6667, 0.6667, 0.4825], ["N", 0.8333, 1.0, 0.4825], ["N", 0.6667, 0.1667, 0.4825], ["N", 0.8333, 0.5, 0.4825], ["N", 0.0, 0.8333, 0.4825], ["N", 1.0, 0.3333, 0.4825], ["Ga", 0.1667, 0.6667, 0.44], ["Ga", 0.3333, 1.0, 0.44], ["Ga", 0.1667, 0.1667, 0.44], ["Ga", 0.3333, 0.5, 0.44], ["Ga", 0.5, 0.8333, 0.44], ["Ga", 0.5, 0.3333, 0.44], ["Ga", 0.6667, 0.6667, 0.44], ["Ga", 0.8333, 1.0, 0.44], ["Ga", 0.6667, 0.1667, 0.44], ["Ga", 0.8333, 0.5, 0.44], ["Ga", 0.0, 0.8333, 0.44], ["Ga", 1.0, 0.3333, 0.44], ["N", 0.0, 0.5, 0.4261], ["N", 0.1667, 0.8333, 0.4261], ["N", 0.0, 0.0, 0.4261], ["N", 0.1667, 0.3333, 0.4261], ["N", 0.3333, 0.6667, 0.4261], ["N", 0.3333, 0.1667, 0.4261], ["N", 0.5, 0.5, 0.4261], ["N", 0.6667, 0.8333, 0.4261], ["N", 0.5, 0.0, 0.4261], ["N", 0.6667, 0.3333, 0.4261], ["N", 0.8333, 0.6667, 0.4261], ["N", 0.8333, 0.1667, 0.4261], ["Ga", 0.0, 0.5, 0.3836], ["Ga", 0.1667, 0.8333, 0.3836], ["Ga", 0.0, 0.0, 0.3836], ["Ga", 0.1667, 0.3333, 0.3836], ["Ga", 0.3333, 0.6667, 0.3836], ["Ga", 0.3333, 0.1667, 0.3836], ["Ga", 0.5, 0.5, 0.3836], ["Ga", 0.6667, 0.8333, 0.3836], ["Ga", 0.5, 0.0, 0.3836], ["Ga", 0.6667, 0.3333, 0.3836], ["Ga", 0.8333, 0.6667, 0.3836], ["Ga", 0.8333, 0.1667, 0.3836], ["N", 0.1667, 0.6667, 0.3697], ["N", 0.3333, 1.0, 0.3697], ["N", 0.1667, 0.1667, 0.3697], ["N", 0.3333, 0.5, 0.3697], ["N", 0.5, 0.8333, 0.3697], ["N", 0.5, 0.3333, 0.3697], ["N", 0.6667, 0.6667, 0.3697], ["N", 0.8333, 1.0, 0.3697], ["N", 0.6667, 0.1667, 0.3697], ["N", 0.8333, 0.5, 0.3697], ["N", 0.0, 0.8333, 0.3697], ["N", 1.0, 0.3333, 0.3697], ["H", 0.3333, 1.0, 0.3476], ["H", 0.1667, 0.1667, 0.3476], ["H", 0.3333, 0.5, 0.3476], ["H", 0.5, 0.8333, 0.3476], ["H", 0.6667, 0.6667, 0.3476], ["H", 0.6667, 0.1667, 0.3476], ["H", 0.8333, 0.5, 0.3476], ["H", 0.0, 0.8333, 0.3476], ["H", 1.0, 0.3333, 0.3476], ["Ga", 0.0016, 0.5033, 0.002], ["Ga", 0.1716, 0.836, 0.0008], ["Ga", 0.99, 0.9955, 0.9981], ["Ga", 0.165, 0.3333, 0.0011], ["Ga", 0.3339, 0.6654, 0.001], ["Ga", 0.3248, 0.1634, 0.0001], ["Ga", 0.5033, 0.5044, 0.0008], ["Ga", 0.6646, 0.8338, 0.9987], ["Ga", 0.5018, 0.0038, 0.0009], ["Ga", 0.6707, 0.3364, 0.0014], ["Ga", 0.8284, 0.6654, 0.9978], ["Ga", 0.8329, 0.1668, 0.001], ["N", 0.1694, 0.6692, 0.0147], ["N", 0.3356, 0.0019, 0.0147], ["N", 0.1586, 0.1628, 0.0137], ["N", 0.334, 0.4997, 0.0147], ["N", 0.4979, 0.835, 0.0131], ["N", 0.4981, 0.3317, 0.0123], ["N", 0.6667, 0.67, 0.0146], ["N", 0.8301, 0.9998, 0.0143], ["N", 0.6667, 0.1674, 0.0147], ["N", 0.8349, 0.5021, 0.0151], ["N", 0.0011, 0.8334, 0.0119], ["N", 0.9989, 0.3349, 0.0142], ["Ga", 0.1673, 0.6673, 0.0568], ["Ga", 0.3339, 0.0002, 0.0567], ["Ga", 0.1648, 0.1655, 0.056], ["Ga", 0.3336, 0.4999, 0.0567], ["Ga", 0.5004, 0.8337, 0.056], ["Ga", 0.4996, 0.3331, 0.0558], ["Ga", 0.6673, 0.6676, 0.0562], ["Ga", 0.8331, 0.9995, 0.0562], ["Ga", 0.6668, 0.1667, 0.0568], ["Ga", 0.8337, 0.5011, 0.0567], ["Ga", 0.9996, 0.8332, 0.0553], ["Ga", 0.9997, 0.3334, 0.0566], ["N", 0.0, 0.5, 0.0703], ["N", 0.1667, 0.8333, 0.0703], ["N", 0.0, 0.0, 0.0703], ["N", 0.1667, 0.3333, 0.0703], ["N", 0.3333, 0.6667, 0.0703], ["N", 0.3333, 0.1667, 0.0703], ["N", 0.5, 0.5, 0.0703], ["N", 0.6667, 0.8333, 0.0703], ["N", 0.5, 0.0, 0.0703], ["N", 0.6667, 0.3333, 0.0703], ["N", 0.8333, 0.6667, 0.0703], ["N", 0.8333, 0.1667, 0.0703], ["Ga", 0.0, 0.5, 0.1128], ["Ga", 0.1667, 0.8333, 0.1128], ["Ga", 0.0, 0.0, 0.1128], ["Ga", 0.1667, 0.3333, 0.1128], ["Ga", 0.3333, 0.6667, 0.1128], ["Ga", 0.3333, 0.1667, 0.1128], ["Ga", 0.5, 0.5, 0.1128], ["Ga", 0.6667, 0.8333, 0.1128], ["Ga", 0.5, 0.0, 0.1128], ["Ga", 0.6667, 0.3333, 0.1128], ["Ga", 0.8333, 0.6667, 0.1128], ["Ga", 0.8333, 0.1667, 0.1128], ["N", 0.1667, 0.6667, 0.1267], ["N", 0.3333, 1.0, 0.1267], ["N", 0.1667, 0.1667, 0.1267], ["N", 0.3333, 0.5, 0.1267], ["N", 0.5, 0.8333, 0.1267], ["N", 0.5, 0.3333, 0.1267], ["N", 0.6667, 0.6667, 0.1267], ["N", 0.8333, 1.0, 0.1267], ["N", 0.6667, 0.1667, 0.1267], ["N", 0.8333, 0.5, 0.1267], ["N", 0.0, 0.8333, 0.1267], ["N", 1.0, 0.3333, 0.1267], ["Ga", 0.1667, 0.6667, 0.1692], ["Ga", 0.3333, 1.0, 0.1692], ["Ga", 0.1667, 0.1667, 0.1692], ["Ga", 0.3333, 0.5, 0.1692], ["Ga", 0.5, 0.8333, 0.1692], ["Ga", 0.5, 0.3333, 0.1692], ["Ga", 0.6667, 0.6667, 0.1692], ["Ga", 0.8333, 1.0, 0.1692], ["Ga", 0.6667, 0.1667, 0.1692], ["Ga", 0.8333, 0.5, 0.1692], ["Ga", 0.0, 0.8333, 0.1692], ["Ga", 1.0, 0.3333, 0.1692], ["N", 0.0, 0.5, 0.1831], ["N", 0.1667, 0.8333, 0.1831], ["N", 0.0, 0.0, 0.1831], ["N", 0.1667, 0.3333, 0.1831], ["N", 0.3333, 0.6667, 0.1831], ["N", 0.3333, 0.1667, 0.1831], ["N", 0.5, 0.5, 0.1831], ["N", 0.6667, 0.8333, 0.1831], ["N", 0.5, 0.0, 0.1831], ["N", 0.6667, 0.3333, 0.1831], ["N", 0.8333, 0.6667, 0.1831], ["N", 0.8333, 0.1667, 0.1831], ["Ga", 0.0, 0.5, 0.2255], ["Ga", 0.1667, 0.8333, 0.2255], ["Ga", 0.0, 0.0, 0.2255], ["Ga", 0.1667, 0.3333, 0.2255], ["Ga", 0.3333, 0.6667, 0.2255], ["Ga", 0.3333, 0.1667, 0.2255], ["Ga", 0.5, 0.5, 0.2255], ["Ga", 0.6667, 0.8333, 0.2255], ["Ga", 0.5, 0.0, 0.2255], ["Ga", 0.6667, 0.3333, 0.2255], ["Ga", 0.8333, 0.6667, 0.2255], ["Ga", 0.8333, 0.1667, 0.2255], ["N", 0.1667, 0.6667, 0.2394], ["N", 0.3333, 1.0, 0.2394], ["N", 0.1667, 0.1667, 0.2394], ["N", 0.3333, 0.5, 0.2394], ["N", 0.5, 0.8333, 0.2394], ["N", 0.5, 0.3333, 0.2394], ["N", 0.6667, 0.6667, 0.2394], ["N", 0.8333, 1.0, 0.2394], ["N", 0.6667, 0.1667, 0.2394], ["N", 0.8333, 0.5, 0.2394], ["N", 0.0, 0.8333, 0.2394], ["N", 1.0, 0.3333, 0.2394], ["H", 0.3333, 1.0, 0.2616], ["H", 0.1667, 0.1667, 0.2616], ["H", 0.3333, 0.5, 0.2616], ["H", 0.5, 0.8333, 0.2616], ["H", 0.6667, 0.6667, 0.2616], ["H", 0.6667, 0.1667, 0.2616], ["H", 0.8333, 0.5, 0.2616], ["H", 0.0, 0.8333, 0.2616], ["H", 1.0, 0.3333, 0.2616], ["Al", 0.3233, 0.4891, 0.9469], ["O", 0.8593, 0.7117, 0.7593], ["O", 0.4835, 0.4803, 0.6477], ["Mg", 0.1663, 0.9963, 0.6717], ["O", 0.6766, 0.8424, 0.6496], ["O", 0.3398, 0.4699, 0.9108], ["O", 0.6894, 0.2063, 0.9074], ["Mg", 0.5041, 0.1804, 0.6732], ["Al", 0.8555, 0.5286, 0.8461], ["Mg", 0.9924, 0.2031, 0.9389], ["O", 0.9197, 0.9973, 0.7852], ["Mg", 0.6135, 0.9263, 0.7274], ["O", 0.1477, 0.025, 0.7501], ["Al", 0.0344, 0.5085, 0.8949], ["O", 0.6814, 0.3299, 0.7681], ["O", 0.8245, 0.168, 0.9607], ["O", 0.9496, 0.983, 0.958], ["Al", 0.2746, 0.615, 0.8179], ["Al", 0.2682, 0.3144, 0.8311], ["Al", 0.9627, 0.7196, 0.7293], ["Mg", 0.7062, 0.5245, 0.7807], ["O", 0.1925, 0.4259, 0.8269], ["O", 0.1085, 0.1589, 0.9146], ["O", 0.9023, 0.5405, 0.7192], ["Al", 0.1983, 0.3262, 0.8969], ["Al", 0.5344, 0.6005, 0.8202], ["O", 0.9368, 0.9567, 0.8452], ["O", 0.1779, 0.2871, 0.7626], ["O", 0.5153, 0.0169, 0.651], ["O", 0.7384, 0.7321, 0.9141], ["N", 0.5298, 0.5163, 0.7525], ["Al", 0.0406, 0.496, 0.7173], ["Al", 0.7782, 0.2376, 0.7739], ["Al", 0.5341, 0.2991, 0.8364], ["Mg", 0.0155, 0.6799, 0.6695], ["Mg", 0.2528, 0.6983, 0.7583], ["O", 0.1472, 0.6293, 0.6906], ["N", 0.6283, 0.0652, 0.7643], ["O", 0.1799, 0.3434, 0.6494], ["Mg", 0.0794, 0.3964, 0.7771], ["O", 0.3516, 0.9439, 0.7821], ["O", 0.8406, 0.6584, 0.649], ["N", 0.4336, 0.6561, 0.7978], ["Al", 0.2918, 0.1261, 0.8794], ["Mg", 0.6619, 0.504, 0.6649], ["O", 0.0899, 0.8682, 0.8034], ["Al", 0.6637, 0.9874, 0.6672], ["Mg", 0.2008, 0.3657, 0.7219], ["Al", 0.8192, 0.3133, 0.661], ["O", 0.054, 0.3624, 0.9016], ["O", 0.1141, 0.7594, 0.7512], ["Mg", 0.7751, 0.7671, 0.8486], ["O", 0.8454, 0.5356, 0.8092], ["Al", 0.6293, 0.3227, 0.8917], ["Mg", 0.0105, 0.6681, 0.7913], ["Al", 0.6354, 0.5753, 0.9372], ["Al", 0.3304, 0.3386, 0.6684], ["O", 0.9969, 0.5076, 0.8578], ["Al", 0.348, 0.0111, 0.946], ["N", 0.7927, 0.6223, 0.9592], ["N", 0.2091, 0.2262, 0.8655], ["O", 0.6262, 0.442, 0.915], ["O", 0.9921, 0.8144, 0.6972], ["N", 0.4594, 0.4039, 0.8196], ["O", 0.4105, 0.1928, 0.7533], ["Mg", 0.3397, 0.8471, 0.6764], ["Al", 0.8711, 0.6881, 0.9034], ["Mg", 0.36, 0.9569, 0.8264], ["O", 0.8631, 0.1582, 0.8591], ["O", 0.486, 0.5162, 0.9607], ["O", 0.28, 0.106, 0.9624], ["O", 0.1689, 0.5133, 0.7419], ["N", 0.8166, 0.154, 0.6489], ["Al", 0.5006, 0.6595, 0.7614], ["O", 0.1728, 0.6708, 0.9082], ["Al", 0.5328, 0.5074, 0.7136], ["O", 0.333, 0.0281, 0.6984], ["O", 0.6295, 0.933, 0.8179], ["Mg", 0.498, 0.674, 0.6722], ["Al", 0.5261, 0.8321, 0.8485], ["O", 0.8197, 0.0264, 0.9101], ["Al", 0.293, 0.1229, 0.7238], ["O", 0.5143, 0.0498, 0.9589], ["O", 0.4445, 0.7808, 0.7492], ["O", 0.6999, 0.3774, 0.8558], ["Al", 0.0968, 0.987, 0.8302], ["Al", 0.8062, 0.817, 0.7781], ["Al", 0.7874, 0.8898, 0.9356], ["O", 0.5697, 0.9551, 0.8754], ["O", 0.6693, 0.8261, 0.7615], ["O", 0.7863, 0.039, 0.702], ["O", 0.68, 0.3404, 0.6473], ["O", 0.1796, 0.8417, 0.6502], ["O", 0.903, 0.2597, 0.8016], ["Al", 0.1787, 0.6702, 0.9461], ["Al", 0.5615, 0.8908, 0.7821], ["O", 0.371, 0.4786, 0.6964], ["Mg", 0.9806, 0.0846, 0.879], ["O", 0.6523, 0.8309, 0.9599], ["O", 0.3118, 0.6357, 0.6497], ["O", 0.1812, 0.1486, 0.809], ["O", 0.2212, 0.9756, 0.8546], ["Al", 0.0917, 0.114, 0.7746], ["O", 0.8943, 0.5289, 0.9105], ["Mg", 0.8348, 0.0622, 0.8194], ["Mg", 0.9867, 0.3418, 0.8402], ["O", 0.5184, 0.856, 0.6899], ["O", 0.9826, 0.4743, 0.6478], ["O", 0.5592, 0.3711, 0.6987], ["O", 0.4964, 0.1576, 0.814], ["O", 0.002, 0.0018, 0.652], ["O", 0.1423, 0.5997, 0.7947], ["O", 0.0269, 0.8413, 0.9091], ["O", 0.229, 0.209, 0.7001], ["Al", 0.1473, 0.4943, 0.6664], ["O", 0.9022, 0.3049, 0.7454], ["O", 0.6554, 0.6516, 0.6926], ["O", 0.3047, 0.6329, 0.9605], ["Mg", 0.3909, 0.3431, 0.774], ["O", 0.4683, 0.226, 0.8722], ["O", 0.7351, 0.257, 0.6961], ["O", 0.7156, 0.3349, 0.9619], ["O", 0.7152, 0.6938, 0.807], ["Al", 0.8432, 0.5001, 0.9475], ["Mg", 0.1104, 0.0077, 0.9344], ["Al", 0.6841, 0.1774, 0.9458], ["O", 0.3393, 0.1902, 0.6504], ["O", 0.1689, 0.3446, 0.9615], ["Al", 0.1902, 0.9174, 0.771], ["Al", 0.7294, 0.0857, 0.8862], ["Mg", 0.7052, 0.3699, 0.7252], ["Mg", 0.1825, 0.8392, 0.8893], ["Mg", 0.831, 0.8113, 0.6733], ["O", 0.5728, 0.701, 0.8526], ["O", 0.344, 0.7723, 0.84], ["O", 0.0138, 0.5416, 0.9617], ["O", 0.2991, 0.0244, 0.9103], ["Al", 0.506, 0.1309, 0.775], ["N", 0.0277, 0.3458, 0.6942], ["Al", 0.859, 0.2161, 0.7119], ["O", 0.2255, 0.8385, 0.9602], ["O", 0.8571, 0.6659, 0.8653], ["Mg", 0.9981, 0.1719, 0.667]]}, "definitions": "The barrier for holes is the channel's valence edge less the insulator's, and that for electrons is the insulator's conduction edge less the channel's. By our own rule, the glass's valence edge passes over one filled level for every 20 anions, which in oxides usually puts it 0.2 to 0.7 eV under the highest, and with nitrogen can put it further. Its conduction edge passes over up to as many empty levels that are spread over fewer than ten atoms.", "run_times": ["r²SCAN and HSE06 on the channel's crystal (4 atoms): 11 s on 16 vCPUs (Intel Xeon).", "melt, quench and vibrations of the glass with PET-MAD, 6 runs (130 atoms): 2,244 to 2,586 s each on 4 vCPUs (AMD EPYC).", "r²SCAN relaxation of the glass in the DFT code, 6 runs (130 atoms): 217 to 1,119 s each on 16 vCPUs (Intel Xeon).", "levels of the glass in the DFT code, once with HSE06 and twice with dielectric-dependent PBE0, 6 runs (130 atoms): 269 to 366 s each on 16 vCPUs (Intel Xeon).", "melt and quench of the insulator on the channel with PET-MAD, 10 runs (311 atoms): 1,454 to 2,115 s each on 16 vCPUs (AMD EPYC).", "r²SCAN relaxation of the stack in the DFT code, 10 runs (401 atoms): 315 to 1,125 s each on 16 vCPUs (Intel Xeon)."]}